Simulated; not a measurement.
{"formula": "CsIn2MoF8", "space_group": "P-1", "property": "effective masses", "method": {"name": "r²SCAN+U without spin–orbit coupling or phonons, as the bare bands' conductivity masses, averaged over each edge's carriers at 300 K", "program": "The DFT code and BoltzTraP2 26.3.1"}, "notes": ["A carrier's mass is the harmonic mean over directions.", "The distance to the next band is the least at one k-point, among the states within 0.1 eV of the edge.", "Spin–orbit coupling on its heavy atoms can change the masses markedly.", "The moments are held in their order, which a real crystal may have lost at 300 K. Another order, even of nearly the same energy, can halve or double a heavy mass.", "Values are capped at 50 mₑ. A heavier mass is only rough, and the interpolation's noise can make it far too light.", "These masses can depend strongly on the U, and with the same U two codes differed by a quarter in one of our tests. Real carriers in such a crystal may hop as small polarons, which are left out.", "The remaining notes are on the crystal's structure and ground state.", "The gap in r²SCAN+U may be too narrow, but a U on Mo or W can also open a gap in a crystal that is really a metal.", "r²SCAN+U can choose the wrong magnetic order, or give one to a crystal that really has none."], "caution": "Some of these results are doubtful; see the notes after them.", "values": {"electron_mass_mₑ": 1.3, "electron_masses_by_direction_mₑ": {"at 10° from the normal to the ab plane": 0.82, "at 7° from a": 1.5, "at 18° from the normal to the ac plane": 2.7}, "electron_density_of_states_mass_mₑ": 1.4, "effective_density_of_conduction_states_at_300_K_per_cm3": 4.1e+19, "distance_to_the_next_conduction_band_of_its_spin_eV": 0.4, "hole_mass_mₑ": "over 50", "hole_masses_by_direction_mₑ": {"at 14° from [1−10]": 30, "at 22° from a": "over 50", "at 7° from the normal to the ab plane": "over 50"}, "hole_density_of_states_mass_mₑ": 19, "effective_density_of_valence_states_at_300_K_per_cm3": 2e+21, "distance_to_the_next_valence_band_of_its_spin_eV": 0.14}, "structure": {"cell": {"a": 5.104, "b": 5.831, "c": 8.388, "alpha": 80.48, "beta": 86.92, "gamma": 77.93}, "sites": [["Cs", "1a", 0, 0, 0], ["In", "2i", 0.4145, 0.3998, 0.6448], ["Mo", "1b", 0, 0, 0.5], ["F", "2i", 0.0662, 0.2546, 0.6324], ["F", "2i", 0.1358, 0.7305, 0.688], ["F", "2i", 0.3574, 0.9648, 0.3712], ["F", "2i", 0.4424, 0.2984, 0.8813]], "relaxed_in": "r²SCAN+U (U = 2.7 eV on Mo)", "starting_structure": "a calculated one from the Alexandria database"}, "ground_state": {"method": "r²SCAN+U", "program": "dft", "energy_above_hull_meV_per_atom": 64, "magnetic_order": "antiferromagnetic"}, "notes_on_the_results": {"notes": ["Holes: 30.5 mₑ at 14° from [1−10], 200 at 22° from a and 770 at 7° from the normal to the ab plane, with a harmonic mean of 77. Their density-of-states mass, with all bands and valleys, is 18.5 mₑ. At the edge's own wavevector, the next band of its spin lies 0.16 eV lower. Among the states within 0.1 eV of the edge, that vertical distance falls to about 0.14 eV.", "HSE06 puts a band edge in another valley, so the masses may differ from these.", "The magnetic cell is twice as large as the crystal's primitive cell. That folds the bands, so the next band can be the same one, brought from another wavevector.", "The remaining notes are on the crystal's structure and ground state.", "The lowest calculated mixture of competing phases rests on the fitted energy of Mo, with which that metal's compounds are usually off by 0.1 eV for each of its atoms, and seldom by over 0.3. Alloys and other metal-rich compounds of Mo are left out in r²SCAN+U, and one of them might lower the mixture."], "on_the_method": {"known_error": "We have no test on magnets or on bands as narrow as its holes', whose masses depend strongly on the functional and the U, and whose real carriers often hop as small polarons."}}, "run_times": {"this_property": ["r²SCAN+U single point with band energies, 5 runs (24 atoms, 96 k-points, spin-polarised): from 50 s to 2.4 min (both of those: bands at 320 k-points) on 16 vCPUs, summing to 8.0 min.", "BoltzTraP2, band interpolation and Boltzmann transport (24 atoms, 10 bands, 576 irreducible k-points): 6 s on 4 vCPUs (Intel Xeon).", "Together these used 2.1 vCPU-hours."]}}